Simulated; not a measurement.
{"formula": "RbCuUSe4", "space_group": "P2_1/m", "property": "magnetic ground state among collinear orders", "method": {"name": "r²SCAN+rVV10", "program": "dft", "known_error": "On compounds of Ce, Yb and the actinides in our tests, it told rightly whether a magnet has a net moment or is an antiferromagnet in 29 of 41, and gave moments to 30 of 43 that have no magnetic order. Its competing phases and elements may have used any of our builds. Put on one zero, their energies agreed within 0.13 meV per atom in nine of ten, but about one magnetic run in fifty ended in another state."}, "notes": ["The moments are spins alone, and a site's is that within a sphere whose radius is about 0.4 of its atom's shortest bond.", "A label such as Se1 counts that element's sites, in the structure's order.", "The values with spin–orbit coupling rest on a further run, with no atom moved and the spins started along c. All the others leave it out. A small change in an actinide's spin doesn't show that the coupling matters little.", "The polarisation is averaged over about 0.1 eV.", "A partly filled 5f shell has several states in r²SCAN, and a calculation can end in one that is up to 0.1 eV per atom above the lowest, with another gap and another ranking of the magnetic orders.", "The moments on uranium are the spins alone, without the orbital moment, which opposes the spin and is usually as large or larger. The real moments on uranium, and their order, may be quite different, or they may vanish.", "r²SCAN puts the filled 5f levels of uranium too high and the empty ones too low, which can close a gap, and then makes its magnetic order and spin polarisation unreliable.", "r²SCAN+rVV10 can give a metal moments that are too large, or that the real one lacks, and can choose the wrong order."], "caution": "Some of these results are doubtful; see the notes after them.", "structure": {"cell": {"a": 7.041, "b": 5.718, "c": 9.441, "beta": 107.29}, "sites": [["Rb", "2e", 0.2326, 0.25, 0.0497], ["Cu", "2e", 0.7441, 0.25, 0.6741], ["U", "2e", 0.2753, 0.25, 0.5598], ["Se", "2e", 0.543, 0.25, 0.8326], ["Se", "2e", 0.5747, 0.25, 0.4156], ["Se", "4f", 0.0164, 0.5126, 0.7023]], "relaxed_in": "r²SCAN+rVV10", "starting_structure": "a calculated one from the Alexandria database"}, "values": {"magnetic_order": "ferromagnetic", "kind_of_order_is_decided_in_this_method": false, "net_moment_μB_per_formula_unit": 1.5, "magnetisation_T": 0.096, "site_moments_μB": {"Cu": -0.04, "U": 1.68, "Se1": -0.08, "Se2": -0.09, "Se3": -0.03}, "spin_polarisation_at_fermi_level_percent": 52, "with_spin_orbit": {"sizes_of_spin_moments_μB": {"U": 1.4}, "net_spin_moment_μB_per_formula_unit": 1.13}, "without_it_on_the_same_k_points": {"sizes_of_spin_moments_μB": {"U": 1.57}, "net_spin_moment_μB_per_formula_unit": 1.21}, "list_of_orders": [{"order": "spins opposed in none of the U–U pairs at 4.65 Å, none at 4.67 Å, none at 5.74 Å, none at 7.03 Å and all at 8.46 Å", "energy_meV_per_magnetic_atom": -0.8}, {"order": "parallel spins", "energy_meV_per_magnetic_atom": 0}, {"order": "spins opposed in half of the U–U pairs at 4.65 Å, half at 4.67 Å, all at 5.74 Å, none at 7.03 Å and half at 8.46 Å", "energy_meV_per_magnetic_atom": 0.5}, {"order": "spins opposed in half of the U–U pairs at 4.65 Å, half at 4.67 Å, all at 5.74 Å, all at 7.03 Å and half at 8.46 Å", "energy_meV_per_magnetic_atom": 2.9}]}, "ground_state": {"method": "r²SCAN+rVV10", "program": "dft", "energy_above_hull_meV_per_atom": 45}, "notes_on_the_results": {"notes": ["By their coarse meshes of k-points, the list's energies can be several meV off.", "The magnetic order is undecided, since an order that lay near or below parallel spins in rougher runs has no final run on this structure. The values are for the lowest that has one. The pairs that Se bridges at over 140° are U–Se–U at 5.72 Å (141°).", "This is the lowest state found from 11 collinear starts. The list's distances and energies, per U, are from rougher runs with fewer k-points, on the structure to which parallel spins first relaxed. With the two compared states relaxed and with the full k-points, the best other state (spins opposed in half of the pairs at 4.65 Å, half at 4.67 Å, all at 5.74 Å, none at 7.03 Å and half at 8.46 Å) lies 7.4 meV per U higher. The list leaves out further states, from +13.8 up.", "Parallel spins gain 13.1 meV per U by a distortion that changes the crystal's symmetry, to which an opposed order led. Much of that gain may come from another filling of the f orbitals, and not from the atoms' moves.", "A distortion to a lower symmetry strains the crystal by up to 0.6% and shifts atoms by up to 0.03 Å, which is averaged out in the structure that is given. Before that averaging, U has 8 Se at 2.70 to 3.07 Å.", "Another order, which lay 0.8 meV per U below parallel spins in the rougher runs, has no final run on this state's structure. So their lead may be smaller."]}}